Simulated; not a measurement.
{"material": "amorphous Ge₁₄Se₅₆Te₃₀", "family": "selector and phase-change alloys", "design": {"base": "Se", "second": "Ge", "second_percent": 14, "third": "Te", "third_percent": 30, "fourth": null, "fourth_percent": 0}, "nominal_atomic_percent": {"Ge": 14.0, "Se": 56.0, "Te": 30.0}, "method": "One cell of this glass, which learned potentials quenched from the melt and DFT then relaxed. One cell's values scatter about the glass's. The melts were cooled under a load, which was chosen to bring six trial glasses near their measured densities. So fast a quench leaves more disorder than a real glass has, and the composition may really crystallise or unmix. VASP then calculated the cells in r²SCAN+rVV10 at one k-point, without spin. A cell counts as relaxed if no force is over 0.15 eV/Å. A learned potential proposes how the ions follow a strain or a field, and directions in which it slides are pinned. That can leave one cell's modulus a fifth too high. The moduli are Voigt's averages, an upper bound. Neighbours are counted within 0.4 Å of the sum of their covalent radii but not across four-membered rings, and their means are over the atoms. The mean bond length averages each kind of bond's median. The formation energy is from the elements' crystals and molecules, whose runs had their own cutoff and k-meshes, with no correction. The electrons' responses are plain r²SCAN's. The spectrum is of independent electrons on a finer mesh, with the empty bands raised by HSE06's shift. Tauc's line is fitted where α is 100,000 to 400,000 per cm. The index is at 1550 nm, from that spectrum alone. The index leaves out the defects' absorption, below the Tauc gap or under 0.25 eV in r²SCAN. A nearly gapless cell's index can be a fifth from the others'.", "check_against_measurements": {"summary": "Against measurements on chalcogenide films and glasses, this method's mean error, and its root-mean-square error in a change, were: density 3% low and 4% (32 cases, and 1 with no value); Young's modulus 14% low and 20% (32 cases); index 7% high and 11% (18 cases); dielectric constant κ 4% high and 24% (8 cases, and 2 with no value); Tauc gap 22% low and 29% (27 cases). Over amorphous materials of all sorts, they were 1% high and 2% for 50 bond lengths, and 1% high and 13% for 53 coordination numbers. Between like materials the Tauc gap did no better than predicting no change. There were too few cases to judge dielectric constant κ. No formation energy or thermal conductivity was compared.", "properties": {"density": {"bar": "met", "least_change_taken_as_resolved": "10%"}, "Young's modulus": {"bar": "missed, with an error in a change of 20%, against a bar of 13% and 44% for predicting no change", "least_change_taken_as_resolved": "22%"}, "refractive index": {"bar": "missed, with an error in a change of 11%, against a bar of 3.5% and 22% for predicting no change", "least_change_taken_as_resolved": "13%"}, "mean bond length": {"bar": "missed, with an error in a change of 2.7% among films, against a bar of 2% and 22% for predicting no change", "least_change_taken_as_resolved": "4%"}, "mean coordination number": {"bar": "missed, with an error in a change of 13% (15% among films), against a bar of 10% and 69% for predicting no change", "least_change_taken_as_resolved": "17%"}}, "failed": {"Tauc gap, between like materials": "an error in a change of 29%, against a bar of 9% and 24% for predicting no change"}}, "atoms_in_the_cell": {"Ge": 14, "Se": 56, "Te": 30}, "density_g_per_cm3": 4.732, "youngs_modulus_gpa": 15.25, "mean_coordination": 2.38, "mean_bond_length_angstrom": 2.501, "formation_energy_ev_per_atom": -0.032, "bulk_modulus_gpa": 11.844, "shear_modulus_gpa": 5.932, "failures": [], "structure_from_the_learned_potential": {"cubic_cell_side_angstrom": 14.777, "positions_angstrom": {"Ge": [[2.624, 1.328, 6.738], [2.687, 5.41, 9.399], [14.058, 6.849, 9.425], [0.888, 13.333, 11.792], [5.911, 6.47, 10.134], [8.902, 7.903, 3.484], [14.628, 10.226, 10.371], [1.316, 4.688, 2.431], [5.971, 1.699, 3.081], [11.105, 0.72, 12.27], [7.56, 12.309, 12.026], [10.976, 7.357, 13.693], [7.877, 4.648, 3.772], [4.215, 4.496, 7.569]], "Se": [[12.477, 10.266, 9.371], [4.947, 6.637, 6.637], [6.166, 12.18, 14.031], [6.685, 10.795, 10.408], [12.891, 4.954, 10.22], [8.89, 7.442, 0.069], [3.261, 12.946, 11.85], [6.217, 3.34, 4.804], [4.21, 1.66, 13.218], [0.552, 4.681, 0.188], [0.685, 0.079, 13.624], [10.769, 6.4, 3.776], [4.873, 9.388, 3.497], [13.292, 1.423, 12.83], [9.797, 13.541, 6.357], [0.246, 13.904, 9.644], [12.591, 13.202, 0.936], [8.609, 9.214, 5.416], [3.518, 9.498, 13.575], [13.957, 14.746, 2.001], [0.967, 6.13, 7.882], [11.852, 1.916, 5.536], [1.415, 9.538, 5.442], [14.53, 11.346, 12.464], [4.048, 5.708, 0.168], [0.293, 8.046, 11.189], [7.134, 14.486, 11.112], [11.06, 13.613, 10.834], [3.724, 5.107, 2.438], [9.697, 11.793, 12.778], [4.764, 10.596, 7.143], [10.728, 13.465, 2.357], [8.812, 3.407, 1.943], [11.724, 5.028, 13.883], [7.29, 12.978, 2.963], [1.89, 4.295, 11.293], [2.823, 3.585, 5.895], [10.257, 2.61, 10.995], [7.717, 0.296, 3.898], [0.299, 6.258, 3.901], [7.203, 7.305, 11.903], [3.841, 0.83, 2.966], [9.499, 5.202, 5.399], [6.256, 3.306, 8.037], [6.656, 2.933, 1.11], [3.729, 7.297, 10.469], [0.851, 2.571, 3.422], [1.45, 11.204, 8.848], [12.657, 8.278, 8.079], [9.33, 9.28, 1.606], [6.907, 6.676, 3.057], [0.411, 0.667, 6.364], [10.778, 8.014, 11.408], [6.829, 7.029, 7.994], [9.676, 0.949, 14.205], [12.588, 8.867, 14.373]], "Te": [[1.979, 10.878, 0.71], [9.218, 6.133, 10.801], [2.659, 7.863, 3.93], [6.815, 0.992, 13.319], [3.438, 1.364, 9.224], [1.82, 6.886, 14.586], [1.005, 2.057, 10.239], [3.949, 11.515, 2.482], [4.353, 12.94, 8.182], [8.426, 11.544, 8.722], [12.377, 0.244, 9.07], [3.31, 14.211, 14.055], [6.274, 3.889, 10.51], [2.694, 9.162, 7.688], [9.623, 3.675, 13.221], [11.58, 4.774, 8.027], [12.374, 10.234, 4.859], [10.054, 1.011, 7.573], [13.478, 7.598, 1.81], [0.613, 12.859, 3.784], [5.847, 9.629, 14.354], [8.731, 12.754, 0.665], [12.842, 2.206, 0.822], [4.12, 14.34, 5.504], [13.61, 2.851, 7.112], [13.149, 3.311, 3.431], [13.463, 12.648, 5.732], [14.353, 10.19, 2.666], [9.768, 11.183, 4.093], [7.107, 13.391, 7.066]]}}, "structure_relaxed_by_dft": {"cubic_cell_side_angstrom": 14.815, "positions_angstrom": {"Ge": [[2.804, 1.104, 6.843], [2.706, 5.177, 9.468], [14.127, 6.72, 9.366], [0.311, 13.421, 11.803], [5.858, 6.515, 10.154], [9.05, 7.988, 3.378], [14.501, 10.127, 10.325], [1.333, 4.609, 2.283], [5.939, 1.764, 3.272], [11.149, 0.943, 11.637], [7.594, 12.657, 12.215], [11.097, 7.307, 13.74], [7.858, 4.772, 3.814], [4.24, 4.397, 7.626]], "Se": [[12.487, 10.002, 9.045], [4.827, 6.601, 6.735], [6.423, 12.611, 14.395], [7.021, 10.759, 10.915], [12.597, 5.052, 10.157], [9.0, 7.377, 0.111], [2.667, 13.136, 12.208], [6.077, 3.605, 4.817], [4.226, 1.641, 13.438], [0.597, 4.855, 0.011], [14.056, 14.805, 13.456], [10.846, 6.436, 3.827], [4.883, 9.389, 3.667], [13.271, 1.858, 12.296], [9.839, 13.745, 6.585], [0.176, 13.91, 9.516], [12.457, 12.566, 1.629], [8.746, 9.374, 5.285], [4.049, 9.824, 13.446], [14.476, 13.705, 1.639], [0.911, 5.669, 7.92], [11.368, 2.073, 5.313], [1.465, 9.55, 5.536], [14.069, 11.322, 12.318], [4.17, 5.535, 0.097], [0.225, 7.957, 11.164], [6.993, 14.669, 11.135], [11.226, 13.949, 10.14], [3.703, 5.092, 2.382], [9.929, 12.598, 12.818], [4.838, 10.199, 7.651], [11.064, 14.314, 2.557], [8.793, 3.439, 2.048], [11.77, 4.985, 13.807], [7.386, 13.158, 3.419], [2.038, 4.084, 11.417], [2.936, 3.335, 5.936], [9.898, 2.865, 10.98], [7.74, 0.514, 4.227], [0.31, 5.926, 3.953], [7.046, 7.326, 12.018], [3.893, 0.726, 3.136], [9.407, 5.47, 5.477], [6.332, 3.33, 8.072], [6.637, 2.908, 1.25], [3.621, 7.207, 10.436], [0.749, 2.332, 2.745], [1.375, 11.107, 8.917], [13.318, 8.261, 7.722], [9.447, 9.298, 1.428], [6.982, 6.833, 3.041], [0.454, 1.094, 6.371], [10.764, 8.296, 11.597], [6.807, 7.015, 8.014], [10.011, 0.029, 13.557], [12.788, 8.687, 14.488]], "Te": [[2.348, 10.697, 0.566], [9.176, 6.536, 10.764], [2.749, 7.932, 3.981], [6.735, 1.081, 13.4], [3.64, 1.024, 9.327], [2.099, 6.841, 14.334], [1.231, 1.822, 10.371], [4.124, 11.48, 2.378], [4.358, 12.648, 8.308], [8.567, 11.325, 8.995], [12.705, 0.583, 8.621], [3.09, 14.363, 14.374], [6.24, 3.972, 10.542], [2.544, 9.01, 7.834], [9.621, 3.639, 13.416], [11.211, 5.043, 8.018], [12.748, 10.454, 5.181], [10.076, 1.332, 7.482], [13.636, 7.378, 1.907], [1.024, 12.959, 3.712], [6.246, 9.97, 14.552], [8.667, 13.222, 1.213], [11.797, 1.522, 1.082], [4.155, 14.026, 5.632], [13.047, 3.565, 6.536], [13.106, 3.108, 2.873], [14.242, 13.593, 5.838], [14.249, 9.84, 2.914], [10.225, 11.256, 4.436], [7.301, 13.255, 7.367]]}}, "run_times": ["melt and quench on a learned NEP in LAMMPS, and an anneal on PET-MAD-S 1.6, 6 runs (100 atoms): 1,180 to 1,539 s each on 4 vCPUs (AMD EPYC).", "r²SCAN+rVV10 relaxation in VASP, 6 runs (100 atoms): 1,132 to 3,291 s each on 16 vCPUs (AMD EPYC).", "r²SCAN response to a field in VASP, 4 runs (100 atoms): 2,222 to 3,519 s each on 16 vCPUs (AMD EPYC, Intel Xeon).", "r²SCAN+rVV10 force constants in VASP, 4 runs (100 atoms): 820 to 1,052 s each on 16 vCPUs (AMD EPYC, Intel Xeon).", "r²SCAN+rVV10 elastic constants in VASP, 6 runs (100 atoms): 869 to 1,839 s each on 16 vCPUs (AMD EPYC).", "HSE06 levels in VASP, 4 runs (100 atoms): 226 to 314 s each on 16 vCPUs (AMD EPYC).", "r²SCAN optical spectrum in VASP, 4 runs (100 atoms): 583 to 1,166 s each on 16 vCPUs (AMD EPYC)."]}